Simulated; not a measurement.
{"formula": "PtAu4", "space_group": "I4/m", "property": "Bader charges", "method": {"name": "r²SCAN, with Bader's analysis of the density", "program": "our DFT code", "known_error": "In our tests on over 100 crystals, our DFT code's and VASP's mean charges of an element differed by 0.01 e in the median, and by about 0.3 e at most, in perchlorates, where our DFT code's match a calculation with all the electrons."}, "notes": ["A Bader charge is not an oxidation state: in a salt it's usually smaller, and in an alloy it also counts how the atoms share the space.", "Our own script averages the atoms' charges, and gives any maximum of the density on a bond between two like atoms of a non-metal or metalloid to those atoms.", "Electrons between the atoms, as in an electride, count as an atom's unless the density has a maximum there.", "The values leave out spin–orbit coupling."], "values": {"mean_charges_e": {"Pt": -0.11, "Au": 0.03}, "mean_basin_volumes_Å3": {"Pt": 17.3, "Au": 16.9}}, "structure": {"cell": {"a": 6.437, "c": 4.104}, "sites": [["Pt", "2a", 0, 0, 0], ["Au", "8h", 0.2018, 0.3988, 0]], "relaxed_in": "r²SCAN", "starting_structure": "a calculated one from the Alexandria database"}, "ground_state": {"method": "r²SCAN", "program": "our DFT code", "energy_above_hull_meV_per_atom": 22, "magnetic_order": "none"}, "run_times": {"this_property": ["Our DFT code, r²SCAN single point with Bader charges (5 atoms, 1,215 k-points): 18 s on 4 vCPUs (AMD EPYC)."]}}